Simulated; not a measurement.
{"material": "Pt₃Zn on ZnO(000-1)", "family": "contacts to zinc oxide and gallium oxide", "design": {"semiconductor": "ZnO", "face": "(000-1)", "contact": "Pt3Zn"}, "name": "Pt₃Zn on ZnO(000-1)", "semiconductor": "ZnO", "semiconductor_face": "(000-1)", "contact": "Pt3Zn", "contact_structure": "relaxed from COD 1522607", "contact_space_group": "Pm-3m", "spin": "none, so any magnetic order is left out", "terminating_element": null, "segregated_element": null, "method": "Periodic cells of alternating semiconductor and contact, each with two interfaces and its own orientation of the contact, which takes the strain. The learned potential PET-MAD chose each cell's endings and arrangement. Our DFT code then relaxed all but the semiconductor's middle in r²SCAN (PAW, 480 eV). A barrier joins r²SCAN's Fermi level to the bulk's HSE06 band edges through the electrostatic potential in that middle, with spin–orbit coupling in the valence edge. It is the named face's, and the interface energy is the mean of that face's and the opposite one's. The interface energy is against the bulk semiconductor and the strained contact, whose strain energy is the learned potential's, at the chemical potentials given, which are in the middle of any range that is left free, and against the pure element for any added atoms. That with no reservoir has each cell at the potentials that favour it least, of those that the two crystals allow. A relaxation has settled once its forces are under 0.12 eV/Å and the next step promises under 0.03 eV, or once they are under 0.35 eV/Å and two steps have gained under 0.03 eV.", "check_against_measurements": {"summary": "This method failed its comparison with measurements on such contacts. Against published electron barriers of 28 contacts on ZnO and β-Ga₂O₃, it was 0.57 eV off (root mean square), and 0.28 eV too low on average. The difference between two contacts was 0.75 eV off, which is worse than the 0.25 eV of predicting none, as it makes barriers vary with the metal far more than measured ones do. Compounds and interface energies are unchecked. That comparison came before the search was made to favour stoichiometric faces, and a rerun of most of its cases was still worse than predicting none. The calculated gaps of ZnO and β-Ga₂O₃ are only 2.50 and 4.19 eV, against a measured 3.35 (as quoted in Allen's thesis, University of Canterbury, 2008) and 4.88 (as quoted by Mock et al., Physical Review B 96, 245205, 2017), so hole barriers are probably too low. So these values are this method's, and aren't known to be a real contact's.", "properties": {}}, "notes": ["on this polar face the barrier is rough, as the potential's slope in the semiconductor's middle is followed in a straight line to the face", "every interface is clean and at 0 K; the search lets the outer 3 to 4 Å of each crystal mix, which for a reactive metal can take up most or all of the contact, as that may be only 11 Å thick", "the search is short and can miss the lowest arrangement, and the barriers have no image lowering or band bending", "the k-mesh is shifted to leave out the zone's centre, so states at a band's very edge aren't sampled; a negative barrier means that the Fermi level lies in the band, and its size is rough", "VASP supplied the band edges' small steps from the k-mesh to the true extrema, and the spin–orbit shift", "in choosing the cells, any more or less O than a stoichiometric face has was priced at whichever end of the semiconductor's range of chemical potentials favours it least", "the search could add or remove outer atoms, so the element that meets the contact needn't be the one that usually ends this face"], "caution": "Some of these results are doubtful; see the notes after them.", "electron_barrier_eV": 0.32, "hole_barrier_eV": 2.18, "hse06_band_gap_eV": 2.5, "interface_energy_J_per_m2": 1.43, "interface_energy_with_no_reservoir_J_per_m2": 1.66, "values_are": "means over the cells", "cells_without_a_result": 0, "barrier_standard_error_eV": 0.19, "barrier_standard_error_is": "from the 0.27 eV by which such a contact's cells usually scatter", "chemical_potentials_against_the_elements_eV": {"Zn": -0.73, "O": -2.54, "Pt": -0.24}, "cells": [{"contact_face": "(111)", "contact_strains_percent": [1.8, 1.8], "area_angstrom2": 27.3, "formula": "O27Pt17Zn33", "electron_barrier_eV": 0.36, "hole_barrier_eV": 2.14, "interface_energy_J_per_m2": 1.37, "rough_electron_barrier_at_the_opposite_face_eV": 0.69, "k_mesh": [6, 6, 1], "largest_force_eV_per_angstrom": 0.108, "relaxation_settled": true, "thickest_mixed_layer_angstrom": 0.0, "contact_atoms": 23, "contact_atoms_over_3.6_angstrom_from_the_semiconductors": 16, "structure_from_the_learned_potential": {"lattice_angstrom": [[4.858, 2.805, 0.0], [-4.858, 2.805, 0.0], [-0.911, 1.328, 36.838]], "species": ["Zn", "Pt", "Pt", "Pt", "Zn", "Pt", "Pt", "Pt", "Zn", "Zn", "Zn", "O", "O", "O", "Zn", "Zn", "Zn", "O", "O", "O", "Zn", "Zn", "Zn", "O", "O", "O", "Zn", "Zn", "Zn", "O", "O", "O", "Zn", "Zn", "Zn", "O", "O", "O", "Zn", "Zn", "Zn", "O", "O", "O", "Zn", "Zn", "Zn", "O", "O", "O", "Zn", "Zn", "Zn", "O", "O", "O", "Zn", "Zn", "Zn", "O", "O", "O", "Pt", "Zn", "Pt", "Pt", "Pt", "Zn", "Pt", "Pt", "Zn", "Pt", "Pt", "Pt", "Zn", "Pt", "Pt"], "cartesian_positions_angstrom": [[1.634, 2.81, -15.353], [-0.782, 4.214, -15.391], [-3.235, 2.821, -15.394], [-0.802, 1.392, -15.398], [-1.608, 2.81, -13.293], [0.766, 1.464, -13.118], [3.231, 2.735, -13.112], [0.899, 4.237, -13.112], [1.622, 2.814, -10.901], [0.003, 5.62, -10.902], [-1.617, 2.816, -10.573], [0.019, 3.762, -10.116], [1.604, 0.955, -10.115], [3.244, 3.732, -10.115], [0.021, 3.759, -8.126], [1.601, 0.952, -8.125], [3.241, 3.724, -8.126], [-1.618, 2.812, -7.542], [1.621, 2.812, -7.5], [0.002, 0.007, -7.498], [-1.619, 2.808, -5.551], [0.0, 0.003, -5.518], [1.62, 2.808, -5.519], [1.625, 0.936, -4.91], [-1.619, 0.945, -4.91], [-0.005, 3.741, -4.91], [1.619, 0.935, -2.929], [-1.619, 0.935, -2.929], [0.0, 3.74, -2.929], [-1.619, 2.805, -2.296], [0.0, 0.0, -2.296], [1.619, 2.805, -2.296], [-1.619, 2.805, -0.316], [0.0, 0.0, -0.316], [1.619, 2.805, -0.316], [1.619, 0.935, 0.316], [-1.619, 0.935, 0.316], [0.0, 3.74, 0.316], [1.619, 0.935, 2.296], [-1.619, 0.935, 2.296], [0.0, 3.74, 2.296], [-1.619, 2.805, 2.929], [0.0, 0.0, 2.929], [1.619, 2.805, 2.929], [-1.625, 2.803, 4.908], [0.001, -0.005, 4.908], [1.616, 2.796, 4.898], [1.616, 0.935, 5.547], [-1.626, 0.929, 5.528], [0.001, 3.733, 5.535], [3.216, 3.721, 7.496], [0.017, 3.718, 7.506], [1.612, 0.946, 7.524], [-1.62, 2.793, 8.113], [-0.014, 5.598, 8.113], [1.621, 2.802, 8.208], [-1.61, 2.779, 10.068], [-0.043, 5.574, 10.07], [1.643, 2.812, 10.215], [-3.268, 3.695, 10.626], [-0.013, 3.718, 10.711], [-1.587, 0.955, 10.789], [-3.163, 3.175, 12.645], [-1.155, 1.173, 12.698], [-0.53, 4.161, 12.738], [-1.679, 2.666, 14.791], [3.197, 2.605, 14.818], [0.906, 4.051, 14.791], [0.747, 1.3, 14.876], [-0.098, 2.704, 17.046], [-2.508, 4.096, 17.054], [2.345, 4.085, 17.024], [-0.07, 5.503, 17.068], [-3.316, 2.719, 19.252], [-0.897, 1.328, 19.238], [-0.888, 4.135, 19.255], [1.534, 2.725, 19.252]]}, "structure_relaxed_in_r2scan": {"lattice_angstrom": [[4.858, 2.805, 0.0], [-4.858, 2.805, 0.0], [-0.9, 1.349, 36.814]], "species": ["Zn", "Pt", "Pt", "Pt", "Zn", "Pt", "Pt", "Pt", "Zn", "Zn", "Zn", "O", "O", "O", "Zn", "Zn", "Zn", "O", "O", "O", "Zn", "Zn", "Zn", "O", "O", "O", "Zn", "Zn", "Zn", "O", "O", "O", "Zn", "Zn", "Zn", "O", "O", "O", "Zn", "Zn", "Zn", "O", "O", "O", "Zn", "Zn", "Zn", "O", "O", "O", "Zn", "Zn", "Zn", "O", "O", "O", "Zn", "Zn", "Zn", "O", "O", "O", "Pt", "Zn", "Pt", "Pt", "Pt", "Zn", "Pt", "Pt", "Zn", "Pt", "Pt", "Pt", "Zn", "Pt", "Pt"], "cartesian_positions_angstrom": [[1.634, 2.8, -15.345], [-0.76, 4.202, -15.383], [-3.23, 2.836, -15.372], [-0.815, 1.376, -15.388], [-1.592, 2.809, -13.268], [0.748, 1.482, -13.13], [3.227, 2.713, -13.127], [0.92, 4.25, -13.122], [1.621, 2.811, -10.926], [-0.003, 5.615, -10.932], [-1.618, 2.809, -10.564], [0.021, 3.761, -10.115], [1.594, 0.948, -10.12], [3.243, 3.719, -10.112], [0.025, 3.759, -8.145], [1.595, 0.951, -8.147], [3.24, 3.716, -8.142], [-1.619, 2.81, -7.545], [1.62, 2.808, -7.492], [0.001, 0.004, -7.488], [-1.619, 2.807, -5.564], [0.0, 0.002, -5.52], [1.62, 2.807, -5.523], [1.626, 0.934, -4.901], [-1.62, 0.944, -4.901], [-0.006, 3.738, -4.901], [1.619, 0.935, -2.929], [-1.619, 0.935, -2.929], [0.0, 3.74, -2.929], [-1.619, 2.805, -2.296], [0.0, 0.0, -2.296], [1.619, 2.805, -2.296], [-1.619, 2.805, -0.316], [0.0, 0.0, -0.316], [1.619, 2.805, -0.316], [1.619, 0.935, 0.316], [-1.619, 0.935, 0.316], [0.0, 3.74, 0.316], [1.619, 0.935, 2.296], [-1.619, 0.935, 2.296], [0.0, 3.74, 2.296], [-1.619, 2.805, 2.929], [0.0, 0.0, 2.929], [1.619, 2.805, 2.929], [-1.626, 2.804, 4.91], [-0.0, -0.006, 4.91], [1.613, 2.796, 4.898], [1.614, 0.935, 5.544], [-1.628, 0.927, 5.521], [0.0, 3.731, 5.534], [3.209, 3.717, 7.493], [0.013, 3.713, 7.513], [1.606, 0.948, 7.529], [-1.628, 2.787, 8.098], [-0.021, 5.595, 8.1], [1.619, 2.802, 8.208], [-1.63, 2.774, 10.06], [-0.05, 5.57, 10.066], [1.635, 2.81, 10.236], [-3.282, 3.694, 10.62], [-0.034, 3.708, 10.689], [-1.592, 0.953, 10.796], [-3.136, 3.106, 12.654], [-1.144, 1.177, 12.722], [-0.563, 4.19, 12.732], [-1.686, 2.669, 14.821], [3.209, 2.609, 14.839], [0.886, 4.089, 14.804], [0.757, 1.351, 14.852], [-0.072, 2.716, 17.036], [-2.5, 4.091, 17.056], [2.37, 4.078, 17.038], [-0.046, 5.52, 17.063], [-3.319, 2.717, 19.256], [-0.88, 1.327, 19.228], [-0.879, 4.115, 19.239], [1.555, 2.721, 19.246]]}}, {"contact_face": "(100)", "contact_strains_percent": [1.8, -2.0], "area_angstrom2": 45.4, "formula": "O45Pt27Zn57", "electron_barrier_eV": 0.28, "hole_barrier_eV": 2.22, "interface_energy_J_per_m2": 1.49, "rough_electron_barrier_at_the_opposite_face_eV": 0.19, "k_mesh": [6, 4, 1], "largest_force_eV_per_angstrom": 0.109, "relaxation_settled": true, "thickest_mixed_layer_angstrom": 0.0, "contact_atoms": 39, "contact_atoms_over_3.6_angstrom_from_the_semiconductors": 30, "structure_from_the_learned_potential": {"lattice_angstrom": [[4.858, 2.805, 0.0], [-6.478, 5.61, 0.0], [-1.221, 2.411, 37.139]], "species": ["Pt", "Pt", "Pt", "Pt", "Pt", "Pt", "Zn", "Zn", "Zn", "Pt", "O", "O", "Zn", "Zn", "Zn", "Zn", "Zn", "O", "O", "O", "O", "O", "Zn", "Zn", "Zn", "O", "O", "O", "Zn", "Zn", "Zn", "Zn", "Zn", "Zn", "Zn", "O", "O", "O", "O", "O", "Zn", "Zn", "Zn", "Zn", "Zn", "O", "O", "O", "O", "O", "Zn", "Zn", "Zn", "Zn", "Zn", "O", "O", "O", "O", "O", "Zn", "Zn", "Zn", "Zn", "Zn", "O", "O", "O", "O", "O", "Zn", "Zn", "Zn", "Zn", "Zn", "O", "O", "O", "O", "O", "Zn", "Zn", "Zn", "Zn", "Zn", "O", "O", "O", "O", "O", "Zn", "Zn", "Zn", "Zn", "Zn", "O", "O", "O", "O", "O", "Pt", "Pt", "Zn", "Zn", "Zn", "Pt", "Pt", "Pt", "Pt", "Pt", "Pt", "Zn", "Zn", "Zn", "Pt", "Pt", "Pt", "Pt", "Pt", "Pt", "Pt", "Pt", "Pt", "Zn", "Zn", "Zn", "Pt", "Pt", "Pt"], "cartesian_positions_angstrom": [[0.164, 0.368, -14.8], [-1.218, 2.756, -14.816], [-2.576, 5.062, -14.536], [1.17, 4.119, -14.776], [-0.146, 6.45, -14.538], [2.534, 1.75, -14.758], [0.626, 2.243, -13.052], [-2.082, 7.007, -12.994], [-3.07, 3.104, -13.004], [3.149, 3.691, -12.806], [-3.199, 3.743, -10.225], [-1.606, 6.595, -10.222], [-1.56, 2.645, -10.839], [-0.116, 0.149, -10.836], [1.734, 2.881, -10.781], [0.002, 5.598, -10.683], [-3.257, 5.634, -10.681], [-0.015, 3.732, -10.173], [1.598, 0.944, -10.173], [3.234, 3.749, -9.808], [-3.231, 5.625, -7.591], [0.011, 5.619, -7.592], [-0.002, 3.723, -8.155], [1.597, 0.95, -8.153], [3.235, 3.744, -7.894], [1.576, 2.786, -7.472], [-1.583, 8.396, -7.471], [-1.621, 2.856, -7.472], [-1.611, 6.578, -8.161], [-3.211, 3.739, -8.166], [-3.236, 5.611, -5.572], [-1.624, 2.834, -5.485], [0.001, 5.616, -5.572], [0.019, -0.014, -5.484], [1.603, 2.799, -5.487], [1.639, 0.929, -4.91], [-3.26, 3.754, -4.926], [-1.62, 6.524, -4.926], [3.242, 3.746, -4.923], [0.001, 3.766, -4.91], [1.619, 0.935, -2.929], [-3.239, 3.74, -2.929], [-1.619, 6.545, -2.929], [3.239, 3.74, -2.929], [0.0, 3.74, -2.929], [-3.239, 5.61, -2.296], [-1.619, 2.805, -2.296], [0.0, 5.61, -2.296], [0.0, 0.0, -2.296], [1.619, 2.805, -2.296], [-3.239, 5.61, -0.316], [-1.619, 2.805, -0.316], [0.0, 5.61, -0.316], [0.0, 0.0, -0.316], [1.619, 2.805, -0.316], [1.619, 0.935, 0.316], [-3.239, 3.74, 0.316], [-1.619, 6.545, 0.316], [3.239, 3.74, 0.316], [0.0, 3.74, 0.316], [1.619, 0.935, 2.296], [-3.239, 3.74, 2.296], [-1.619, 6.545, 2.296], [3.239, 3.74, 2.296], [0.0, 3.74, 2.296], [-3.239, 5.61, 2.929], [-1.619, 2.805, 2.929], [0.0, 5.61, 2.929], [0.0, 0.0, 2.929], [1.619, 2.805, 2.929], [-3.243, 5.606, 4.907], [-1.618, 2.795, 4.903], [-0.002, 5.602, 4.907], [-0.005, 0.001, 4.903], [1.62, 2.802, 4.897], [1.614, 0.938, 5.541], [-3.235, 3.733, 5.527], [-1.62, 6.547, 5.527], [3.232, 3.733, 5.554], [0.002, 3.729, 5.541], [0.011, 3.709, 7.51], [1.604, 0.95, 7.51], [3.213, 3.718, 7.526], [-3.218, 3.723, 7.499], [-1.618, 6.56, 7.499], [-3.246, 5.608, 8.086], [0.0, 5.595, 8.088], [-1.607, 2.783, 8.16], [-0.007, 0.012, 8.16], [1.613, 2.795, 8.237], [-0.009, 5.579, 10.043], [-3.259, 5.602, 10.041], [-1.57, 2.76, 10.132], [-0.004, 0.049, 10.132], [1.599, 2.782, 10.232], [-1.636, 6.553, 10.573], [-3.229, 3.707, 10.573], [-4.837, 6.501, 10.809], [-0.02, 3.764, 10.81], [3.233, 3.726, 10.85], [-1.69, 6.68, 12.676], [-3.169, 3.586, 12.674], [-4.508, 5.875, 12.664], [-0.402, 4.359, 12.666], [3.23, 3.73, 12.784], [2.692, 1.855, 14.542], [1.342, 4.197, 14.546], [0.251, 0.445, 14.553], [-1.102, 2.785, 14.555], [-2.443, 5.123, 14.76], [-0.007, 6.524, 14.767], [-4.346, 5.624, 16.588], [-0.536, 4.629, 16.6], [3.225, 3.727, 16.531], [-1.905, 6.999, 16.604], [-2.975, 3.249, 16.626], [0.796, 2.329, 16.492], [-2.443, 5.139, 18.553], [1.333, 4.169, 18.518], [0.257, 0.466, 18.494], [2.677, 1.862, 18.495], [-0.026, 6.535, 18.548], [-1.073, 2.78, 18.523], [-4.342, 5.603, 20.474], [-0.547, 4.656, 20.438], [3.222, 3.721, 20.475], [-1.942, 7.081, 20.488], [-2.986, 3.242, 20.428], [0.843, 2.258, 20.5]]}, "structure_relaxed_in_r2scan": {"lattice_angstrom": [[4.858, 2.805, 0.0], [-6.478, 5.61, 0.0], [-1.219, 2.412, 37.154]], "species": ["Pt", "Pt", "Pt", "Pt", "Pt", "Pt", "Zn", "Zn", "Zn", "Pt", "O", "O", "Zn", "Zn", "Zn", "Zn", "Zn", "O", "O", "O", "O", "O", "Zn", "Zn", "Zn", "O", "O", "O", "Zn", "Zn", "Zn", "Zn", "Zn", "Zn", "Zn", "O", "O", "O", "O", "O", "Zn", "Zn", "Zn", "Zn", "Zn", "O", "O", "O", "O", "O", "Zn", "Zn", "Zn", "Zn", "Zn", "O", "O", "O", "O", "O", "Zn", "Zn", "Zn", "Zn", "Zn", "O", "O", "O", "O", "O", "Zn", "Zn", "Zn", "Zn", "Zn", "O", "O", "O", "O", "O", "Zn", "Zn", "Zn", "Zn", "Zn", "O", "O", "O", "O", "O", "Zn", "Zn", "Zn", "Zn", "Zn", "O", "O", "O", "O", "O", "Pt", "Pt", "Zn", "Zn", "Zn", "Pt", "Pt", "Pt", "Pt", "Pt", "Pt", "Zn", "Zn", "Zn", "Pt", "Pt", "Pt", "Pt", "Pt", "Pt", "Pt", "Pt", "Pt", "Zn", "Zn", "Zn", "Pt", "Pt", "Pt"], "cartesian_positions_angstrom": [[0.168, 0.363, -14.81], [-1.211, 2.768, -14.821], [-2.573, 5.066, -14.603], [1.164, 4.123, -14.807], [-0.142, 6.45, -14.601], [2.53, 1.744, -14.782], [0.631, 2.245, -13.049], [-2.085, 7.0, -13.014], [-3.08, 3.105, -13.025], [3.127, 3.683, -12.847], [-3.198, 3.75, -10.181], [-1.594, 6.581, -10.178], [-1.578, 2.648, -10.872], [-0.118, 0.12, -10.873], [1.729, 2.872, -10.806], [0.02, 5.601, -10.684], [-3.239, 5.638, -10.692], [-0.022, 3.724, -10.183], [1.593, 0.929, -10.184], [3.232, 3.74, -9.844], [-3.236, 5.626, -7.567], [0.013, 5.609, -7.567], [-0.008, 3.718, -8.187], [1.594, 0.943, -8.188], [3.233, 3.74, -7.938], [1.572, 2.78, -7.474], [-1.584, 8.398, -7.459], [-1.62, 2.849, -7.46], [-1.609, 6.574, -8.168], [-3.21, 3.739, -8.169], [-3.238, 5.612, -5.578], [-1.624, 2.83, -5.495], [0.001, 5.612, -5.578], [0.018, -0.013, -5.495], [1.602, 2.797, -5.507], [1.636, 0.93, -4.893], [-3.259, 3.753, -4.908], [-1.62, 6.524, -4.908], [3.24, 3.743, -4.908], [0.002, 3.76, -4.893], [1.619, 0.935, -2.929], [-3.239, 3.74, -2.929], [-1.619, 6.545, -2.929], [3.239, 3.74, -2.929], [0.0, 3.74, -2.929], [-3.239, 5.61, -2.296], [-1.619, 2.805, -2.296], [0.0, 5.61, -2.296], [0.0, 0.0, -2.296], [1.619, 2.805, -2.296], [-3.239, 5.61, -0.316], [-1.619, 2.805, -0.316], [0.0, 5.61, -0.316], [0.0, 0.0, -0.316], [1.619, 2.805, -0.316], [1.619, 0.935, 0.316], [-3.239, 3.74, 0.316], [-1.619, 6.545, 0.316], [3.239, 3.74, 0.316], [0.0, 3.74, 0.316], [1.619, 0.935, 2.296], [-3.239, 3.74, 2.296], [-1.619, 6.545, 2.296], [3.239, 3.74, 2.296], [0.0, 3.74, 2.296], [-3.239, 5.61, 2.929], [-1.619, 2.805, 2.929], [0.0, 5.61, 2.929], [0.0, 0.0, 2.929], [1.619, 2.805, 2.929], [-3.243, 5.608, 4.916], [-1.616, 2.794, 4.909], [-0.002, 5.603, 4.915], [-0.005, 0.003, 4.909], [1.621, 2.803, 4.9], [1.612, 0.941, 5.536], [-3.233, 3.732, 5.519], [-1.62, 6.549, 5.522], [3.231, 3.731, 5.553], [0.004, 3.727, 5.536], [0.017, 3.704, 7.516], [1.6, 0.959, 7.516], [3.211, 3.715, 7.536], [-3.215, 3.722, 7.502], [-1.615, 6.566, 7.505], [-3.249, 5.61, 8.057], [0.002, 5.592, 8.066], [-1.603, 2.78, 8.147], [-0.006, 0.017, 8.157], [1.614, 2.796, 8.252], [-0.006, 5.579, 10.035], [-3.263, 5.607, 10.023], [-1.576, 2.766, 10.135], [0.0, 0.043, 10.148], [1.597, 2.786, 10.278], [-1.637, 6.542, 10.532], [-3.229, 3.719, 10.532], [-4.829, 6.498, 10.81], [-0.031, 3.77, 10.811], [3.238, 3.732, 10.857], [-1.636, 6.724, 12.656], [-3.242, 3.534, 12.651], [-4.483, 5.851, 12.685], [-0.438, 4.373, 12.688], [3.239, 3.743, 12.813], [2.695, 1.868, 14.52], [1.336, 4.199, 14.541], [0.254, 0.446, 14.553], [-1.102, 2.775, 14.552], [-2.437, 5.125, 14.721], [-0.007, 6.529, 14.779], [-4.34, 5.619, 16.585], [-0.542, 4.638, 16.588], [3.227, 3.72, 16.563], [-1.924, 6.998, 16.599], [-2.963, 3.248, 16.615], [0.807, 2.328, 16.466], [-2.446, 5.131, 18.536], [1.347, 4.176, 18.505], [0.25, 0.463, 18.493], [2.665, 1.849, 18.508], [-0.024, 6.526, 18.53], [-1.06, 2.796, 18.502], [-4.351, 5.604, 20.475], [-0.544, 4.657, 20.435], [3.225, 3.717, 20.47], [-1.933, 7.047, 20.464], [-2.977, 3.249, 20.43], [0.818, 2.286, 20.476]]}}], "notes_on_the_results": {"notes": ["at electron barriers under 0.37 eV the Fermi level is inside r²SCAN's own conduction band, whose electrons may hold the barrier up", "the search could add or remove atoms at the chemical potentials given, as if from a reservoir, and the interface energy includes what that gained; had the two crystals been their only source, with pure elements left over, the same cells would give 1.66 J/m², or less if those elements reacted in turn"]}, "run_times": ["structure search with the learned potential PET-MAD, 2 runs (77 to 129 atoms): 476 to 609 s each on 16 vCPUs (AMD EPYC).", "r²SCAN relaxation in our DFT code, 2 runs (77 to 129 atoms): 70 to 249 s each on 16 vCPUs (AMD EPYC, Intel Xeon).", "r²SCAN single point in our DFT code (77 atoms): 170 s on 16 vCPUs (AMD EPYC).", "r²SCAN single point in our DFT code (129 atoms): 237 s on 16 vCPUs (Intel Xeon)."]}